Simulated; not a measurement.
{"formula": "Ta2Rh3Pd3", "space_group": "Pmmm", "property": "optical response and colour of a metal", "method": {"name": "r²SCAN", "program": "dft", "known_error": "In our tests on 21 metals, its reflectance near 633 nm missed the measured one by 4 percentage points in the median, but by 19 to 28 in copper, TiN and AuAl₂, and in an earlier test by 38 in VN."}, "notes": ["The spectrum is that of independent particles, without local fields or spin–orbit coupling. The free electrons' damping isn't calculated, but taken as 0.1 eV. The transitions between bands are smeared by 0.1 eV, and their lifetimes, which would smooth peaks and dips, are left out.", "A reflectance is a flat surface's at normal incidence, and the colour is that of its mirror reflection in daylight. They and ε are means over polarisations. The film is free-standing and has that mean ε, and the sunlight is AM1.5G. The sphere is far smaller than the wavelength, and a value for a range is a mean over photon energy.", "The lowest plasmon is taken as the first energy at which ε₁ rises through zero with an ε₂ under 2, or under 5 if that zero is sharp. The strongest peak of energy loss can lie far higher. Over 8 eV ε₁ often grazes zero, so the plasmon can be many eV wide, and another zero could have counted. Its energy hasn't been tested against measurement."], "structure": {"cell": {"a": 3.907, "b": 3.968, "c": 7.635}, "sites": [["Ta", "2q", 0, 0, 0.2442], ["Rh", "1b", 0.5, 0, 0], ["Rh", "1d", 0.5, 0, 0.5], ["Rh", "1e", 0, 0.5, 0], ["Pd", "1g", 0, 0.5, 0.5], ["Pd", "2t", 0.5, 0.5, 0.249]], "relaxed_in": "r²SCAN", "starting_structure": "a calculated one from the Alexandria database"}, "values": {"unscreened_plasma_energy_of_free_electrons_eV": 3.6, "least_unscreened_plasma_energy_over_polarisations_eV": 3.25, "polarisation_of_plasmon_and_onset": "along b", "lowest_plasmon_eV": 9.6, "interband_onset_eV": null, "reflectance_percent": {"450 nm": 61, "550 nm": 60, "633 nm": 62, "650 nm": 61}, "permittivity_at_633_nm": {"ε1": 19, "ε2": 44}, "interband_ε2": {"0.5 eV": 20, "0.75 eV": 24, "1 eV": 27, "1.25 eV": 36, "1.5 eV": 33, "2 eV": 44, "3 eV": 33, "5 eV": 9.2}, "colour_CIELAB": {"L*": 82, "a*": 2, "b*": -1, "C*": 2}, "sunlight_absorbed_by_an_opaque_piece_percent": 41, "daylight_through_a_10_nm_film_percent": 10, "width_of_hyperbolic_range_eV": 0.0, "absorption_of_a_small_sphere_in_water_um2_per_um3": {"400 to 700 nm": 6.7, "700 to 1350 nm": 2.6}, "mean_interband_ε2_from_800_to_2500_nm": 28}, "ground_state": {"method": "r²SCAN", "program": "dft", "energy_above_hull_meV_per_atom": 23, "magnetic_order": "none"}, "notes_on_the_results": {"notes": ["The free electrons' plasma energy is 3.60 eV (3.6 along a, 4.0 along b and 3.2 along c). The plasmon is given for light polarised along b, where the crystal conducts best. That polarisation's ε₁ first rises through zero at 0.57 eV, but with an ε₂ of 29 that is too damped to count as a plasmon. The lowest zero that is sharp, or has little loss, is the plasmon at 9.60 eV.", "Up to 8 eV, the mean ε₂ of the transitions between bands has local peaks of 44 at 2.0 eV and 5.1 at 7.3 eV. For light polarised along b, the ε₂ of the transitions between bands is already over 1 at 0.3 eV, the lowest energy that is looked at, so no onset is given. A clear window, in which it stays under 1 just above the plasmon, is looked for only where the plasmon lies under 5 eV.", "At 633 nm, depending on the polarisation, it reflects 62% along a, 61% along b and 63% along c, a contrast of 2 points.", "The absorption of a small sphere of it in water has no strong, clear peak between 0.5 and 5 eV, but rises to 46 μm² per μm³ by 5 eV. The sphere's plasmon needs ε₁ near −3.5 and a small ε₂.", "From 2.77 eV to 3.13 eV, ε₁ is negative for one polarisation and positive for another. But to count as hyperbolic it has to be larger in size than ε₂ in both, and no such range is 0.05 eV wide. Within that stretch it comes nearest at 2.99 eV, where ε is −3.2 + 32i along a, 3.4 + 32i along b and −3.9 + 35i along c."]}, "run_times": {"this_property": ["r²SCAN single point with independent-particle optics (8 atoms, 540 k-points, 270-point k-mesh for the optics, 143 bands, k·p interpolation between the k-points): 2.2 min on 4 vCPUs (AMD EPYC)."]}}